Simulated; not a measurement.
{"formula": "LaZn3As3", "space_group": "P6_3/m", "property": "relaxed structure and formation energy", "method": {"name": "r²SCAN+rVV10", "program": "dft"}, "notes": ["A learned potential took the relaxation's first steps, and DFT finished it. No distortion of lower symmetry was looked for, except any that an order of spins or orbitals brings, so the crystal may be unstable against one.", "The hull is built from a list of measured and predicted phases of these elements, in the same method. Most of those were relaxed by a learned potential and then loosely by DFT, which in a few left the potential's cell as it was.", "The formation energy is relative to double hcp La, hcp Zn and grey As."], "caution": "Some of these results are doubtful; see the notes after them.", "values": {"formation_energy_eV_per_atom": -0.65, "energy_above_hull_meV_per_atom": 64, "cohesive_energy_eV_per_atom": 3.29, "band_gap_eV": 0.66, "gap_is_direct": false, "least_direct_gap_eV": 0.95, "density_g_per_cm3": 5.43, "volume_Å3_per_atom": 24.44, "magnetic_order": "none", "dimensions_of_bonding": 3, "is_polar": false, "nearest_neighbours_Å": {"Zn–As": 2.43, "La–As": 3.11}, "neighbours": {"La": "6 As at 3.11 Å and 9 Zn (6 at 3.49 and 3 at 3.53 Å) [LaAs₆ trigonal prism; 3 more As at 3.96 Å]", "Zn": "4 As (3 at 2.43 and 1 at 2.79 Å) and 3 La (2 at 3.49 and 1 at 3.53 Å) [ZnAs₄, with angles of 93, 102, 115 and 121°]", "As": "4 Zn (3 at 2.43 and 1 at 2.79 Å) and 2 La at 3.11 Å"}, "shortest_distances_of_other_pairs_Å": {"Zn–Zn": 3.6}, "lowest_mixture_of_other_formulas": [{"formula": "Zn3As2", "space_group": "I4_1/acd", "share_of_atoms": 0.714, "formation_energy_eV_per_atom": -0.199, "structure_is_from": "the Materials Project"}, {"formula": "LaAs", "space_group": "Fm-3m", "share_of_atoms": 0.286, "formation_energy_eV_per_atom": -1.834, "structure_is_from": "the Materials Project"}], "energy_above_that_mixture_meV_per_atom": 16}, "measured": ["Measured on LaZn3As3 (Pnma): volume 21.41 Å³/atom (296 K, diffraction)."], "structure": {"cell": {"a": 9.809, "c": 4.106}, "sites": [["La", "2c", "1/3", "2/3", 0.25], ["Zn", "6h", 0.3784, 0.047, 0.25], ["As", "6h", 0.4181, 0.3122, 0.25]], "relaxed_in": "r²SCAN+rVV10", "before_relaxation": {"source": "a calculated one from the Alexandria database", "space_group": "P6_3/m", "cell": {"a": 9.987, "c": 4.141}, "sites": [["La", "2c", "1/3", "2/3", 0.25], ["Zn", "6h", 0.3845, 0.0489, 0.25], ["As", "6h", 0.4209, 0.3133, 0.25]]}}, "notes_on_the_results": {"notes": ["With a gap as narrow as this crystal's, r²SCAN+rVV10 can put the wrong valley lowest, as it does in Ge.", "Through its 6 As, La shares faces with 2 La, edges with 9 Zn, and corners with 6 Zn. Through its 4 As, Zn shares edges with 3 La and 2 Zn, and corners with 2 La and 8 Zn (Zn–As–Zn 113 to 138°).", "The crystal lies 64 meV per atom above another structure of this formula, a measured one (COD 4326722) in space group Pnma. That structure has a formation energy of −0.715 eV per atom and 21.1 Å³ per atom, and is listed with 28 atoms in its primitive cell. On its own mesh of k-points, that structure's gap is 0.3 eV in r²SCAN+rVV10 (a full calculation, which looks between those k-points, may find it up to 1 eV narrower, or closed).", "No moments survive from a start with parallel spins.", "The band gap is indirect, from Γ to a point near k = (0.09, 0.44, 0). The least direct gap lies at Γ. Here k is in the reciprocal axes of the conventional cell.", "At its size, the gap in r²SCAN+rVV10 is typically 20 to 40% too narrow, by our tests, and can be under half the real one."], "on_the_method": {"known_error": "On compounds with a large volume per atom in our tests, it missed measured formation enthalpies by 0.06 eV per atom and volumes by 1.7% on average. Its competing phases and elements may have used any of our builds. Put on one zero, their energies agreed within 0.13 meV per atom in nine of ten, but about one magnetic run in fifty ended in another state."}}, "run_times": {"relaxation_and_ground_state": ["The learned potential PET-MAD, first guess at the structure, which DFT may not use (14 atoms): 11 s on 4 vCPUs (Intel Xeon).", "r²SCAN+rVV10 single point, 3 runs (14 atoms): from 17 s (144 k-points) to 22 s (54 k-points, spin-polarised) on 4 vCPUs (Intel Xeon), summing to 59 s.", "r²SCAN+rVV10 relaxation (14 atoms, 63 k-points, 7 steps): 11 s on 16 vCPUs (AMD EPYC).", "r²SCAN+rVV10 single point with band energies, 3 runs (14 atoms, 128 k-points): from 7 s (bands at 14 k-points) to 41 s (bands at 70 k-points) on 16 vCPUs, summing to 58 s.", "Together these used 23 vCPU-minutes."]}}